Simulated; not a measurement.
{"material": "amorphous SiO₂/largely crystalline HfO₂ with an oxide layer of 75% Ga and 25% Nd", "family": "dipole layers between amorphous silica and largely crystalline hafnia", "design": {"dopant": "Ga", "codopant": "Nd", "share": 25}, "added_cations_1e14_per_cm2": {"Ga": 5.44, "Nd": 1.81}, "method": "Learned potentials made this structure. NEP89 quenched the two films, and PET-MAD relaxed them, and then, with every mass set to 25 u, melted the middle of the stack at 5000 K, held it at 3200 K for 4.5 ps, cooled it to 1400 K in 9 ps and then to 100 K, and relaxed it. r²SCAN in our DFT code at 500 eV (PAW, Γ point, dipole correction) then relaxed it for up to 12 steps, towards 0.12 eV/Å. Atoms tagged 0 stayed where the potentials put them, and those tagged 2 moved as one body. The undoped stacks' and crystalline oxides' values were calculated beforehand in our DFT code, with the same PAW files. A threshold shift is the vacuum step of a blank, which is the same stack with a layer of HfO₂, less this stack's. The learned potential is poor for open 4f shells, so it melted La in place of Nd, and only the DFT relaxation tells the two apart. There Nd is trivalent, with its 4f electrons held in the core, so their levels are left out of the gap.", "check_against_measurements": "This method missed its check: for six elements, differences between mean shifts were 0.32 V off, where 0.25 was allowed and predicting no change gives 0.44. That supports a large change's direction, and not its size. The other quantities are unchecked. No measured shift was compared for Ga. No measured shift was compared for Nd.", "limits": "There is no silicon channel, gate metal or fixed charge, and the layer was put at the interface by hand. The potentials have no explicit long-range electrostatics. PET-MAD's energies favour large dipoles more than r²SCAN's do, so it probably exaggerates differences between layers. The slab's free faces can set its gap. The melt's height is fixed by an assumed volume for each oxide, which the added thickness mostly repeats.", "note": "This is one small glass. Its step scatters from glass to glass by 0.6 to 1.2 V, depending on the layer, so only the mean of many is a prediction. A state's shares are as our DFT code divides it among the atoms, and another division would give other shares.", "caution": "Some of these results are doubtful; see the notes after them.", "zero_of_the_shifts": "The blank only adds HfO₂ to HfO₂, which should shift nothing, yet its vacuum step lies 0.26 ± 0.05 V from that of the stack with no layer, for an unknown cause. So the zero of these shifts is unsure by about that much, and those from the blank were mostly more negative than the measured ones. This layer's mean shift is negative from the blank and positive from the stack with no layer, so the calculation doesn't show which way it moves a threshold.", "threshold_shift_of_all_cells_V": {"mean": -0.177, "standard_error": 0.075, "cells": 128, "mean_from_the_stack_with_no_layer": 0.088}, "r2SCAN": {"vacuum_step_hafnia_less_silica_eV": -0.888, "slab_gap_eV": 4.012, "highest_filled_state_shares": {"O": 0.94, "Si": 0.0, "Hf": 0.03, "Ga": 0.02, "Nd": 0.01}, "lowest_empty_state_shares": {"O": 0.57, "Si": 0.01, "Hf": 0.17, "Ga": 0.22, "Nd": 0.03}, "threshold_shift_V": -0.341, "largest_force_left_eV_per_angstrom": 0.106, "dopants": {"Ga": {"effective_coordination_number": 4.22, "oxygen_bond_angstrom": 1.895, "share_of_its_oxygens_on_Si": 0.0, "share_of_its_oxygens_on_Hf": 0.87}, "Nd": {"effective_coordination_number": 5.84, "oxygen_bond_angstrom": 2.416, "share_of_its_oxygens_on_Si": 0.11, "share_of_its_oxygens_on_Hf": 0.78}}, "Si_O_Si_bridges": 46, "oxygens_on_one_Si": 4, "O_O_bonds": 0}, "structure_from_the_learned_potentials": {"cell_angstrom": [10.5, 10.5, 29.0], "elements": "O Si O O Si Si O O O O O Si O Si O Si O O Si O O O O Si Si O Si O Si O Si O O O Si Si O O Si O O O Si O Si O Si Si Si O O O Si Si O O O Si O O O O O O O Si O O O O O O O O O Hf Hf O O O O O O O O Hf O O O O O O O Hf O O O O O O Hf Hf O O O O Hf O Hf Hf O O O Hf Hf O O O O Hf O O O Hf O Hf O O O Hf Hf Hf O Hf O Hf O Hf Hf Hf Hf O O Hf Ga Ga O O O Nd Ga O Ga Ga O O O O Ga O O Nd O O", "tags": "10000011001001100010110110111100101010111001000100110000111000100000101021221112222212211222121221111221111112211112122111212222222222111122111111111111111111111111", "positions_angstrom": [[8.412, 9.363, 9.745], [5.124, 1.172, 6.321], [5.323, 3.706, 8.659], [8.865, 1.651, 6.024], [7.66, 2.62, 6.543], [10.136, 1.412, 6.994], [10.265, 0.504, 12.168], [3.588, 0.52, 10.504], [8.237, 4.099, 6.29], [4.528, 6.225, 8.665], [2.607, 3.511, 17.718], [8.641, 9.618, 8.151], [7.549, 8.554, 5.299], [3.38, 1.053, 12.034], [2.914, 2.618, 12.091], [0.167, 6.698, 8.685], [8.772, 8.165, 7.449], [3.753, 8.69, 9.126], [2.794, 9.975, 9.538], [9.89, 0.076, 7.872], [9.817, 4.368, 10.078], [4.906, 1.076, 12.655], [0.75, 8.021, 7.889], [9.208, 8.274, 13.298], [0.923, 9.892, 11.985], [2.434, 0.303, 8.185], [7.273, 8.72, 10.725], [8.017, 8.119, 12.087], [2.227, 3.591, 10.98], [3.314, 4.267, 10.022], [5.025, 7.752, 8.71], [9.002, 6.321, 5.48], [6.123, 1.837, 10.394], [10.246, 2.674, 8.023], [9.135, 1.653, 12.034], [6.013, 2.256, 8.856], [9.435, 2.957, 12.927], [3.163, 4.462, 7.262], [10.207, 2.873, 9.631], [3.752, 1.071, 15.805], [6.242, 9.824, 11.296], [3.552, 1.296, 5.941], [1.809, 5.321, 6.959], [2.279, 0.036, 12.707], [9.44, 5.14, 6.509], [1.423, 5.681, 8.512], [2.34, 0.419, 6.575], [10.482, 5.46, 11.071], [8.935, 7.883, 5.84], [7.305, 10.165, 7.426], [1.467, 9.572, 10.451], [9.535, 5.79, 12.279], [4.047, 4.688, 8.654], [1.264, 8.144, 6.34], [5.156, 1.198, 7.959], [0.493, 4.634, 6.239], [6.273, 7.793, 9.813], [6.225, 0.883, 11.696], [9.159, 1.93, 10.418], [9.471, 5.82, 7.986], [0.996, 1.225, 6.169], [10.416, 8.448, 5.436], [1.387, 4.834, 11.613], [2.024, 6.709, 6.093], [6.22, 2.295, 5.831], [6.49, 9.203, 6.378], [7.465, 2.416, 8.147], [5.609, 8.139, 7.234], [10.498, 6.884, 10.257], [2.268, 9.375, 6.052], [1.226, 2.61, 10.154], [5.518, 10.246, 5.644], [4.409, 5.085, 23.651], [5.058, 2.471, 17.663], [6.893, 10.334, 21.883], [8.368, 3.334, 23.27], [1.323, 8.46, 18.101], [0.045, 6.584, 18.138], [8.03, 6.573, 18.63], [1.643, 3.331, 21.884], [4.411, 8.583, 23.647], [6.89, 3.335, 21.887], [9.615, 3.343, 21.683], [4.411, 1.584, 23.648], [2.931, 8.432, 19.735], [5.778, 5.085, 22.178], [4.368, 10.336, 21.69], [6.944, 4.797, 13.813], [7.541, 2.535, 16.505], [1.643, 6.831, 21.886], [1.969, 1.579, 23.698], [9.663, 1.586, 23.636], [9.957, 1.311, 15.806], [0.53, 5.081, 22.169], [0.21, 8.558, 12.654], [7.223, 8.585, 23.699], [1.968, 5.079, 23.699], [7.568, 3.684, 18.849], [5.567, 5.152, 20.053], [2.926, 5.07, 19.785], [8.867, 4.69, 13.73], [0.533, 8.58, 22.167], [4.364, 6.836, 21.692], [5.567, 1.693, 20.022], [0.306, 8.512, 19.958], [0.213, 1.611, 20.071], [6.818, 1.651, 18.292], [8.3, 8.772, 19.78], [9.379, 9.972, 16.19], [0.533, 1.58, 22.166], [7.224, 1.583, 23.697], [5.484, 10.24, 17.967], [5.535, 8.616, 20.073], [9.537, 10.439, 19.565], [4.057, 10.161, 19.549], [1.969, 8.582, 23.698], [0.161, 10.135, 17.936], [6.892, 6.834, 21.888], [1.646, 10.332, 21.881], [9.112, 6.624, 16.562], [8.242, 1.483, 19.752], [0.052, 8.248, 16.305], [9.662, 5.086, 23.643], [9.409, 3.192, 19.665], [9.663, 8.583, 23.639], [8.369, 6.832, 23.271], [4.363, 3.339, 21.693], [9.616, 6.835, 21.682], [7.221, 5.084, 23.701], [3.114, 3.33, 23.277], [8.369, 10.332, 23.268], [5.78, 1.583, 22.176], [9.619, 10.335, 21.682], [3.115, 10.33, 23.274], [2.882, 9.717, 17.652], [1.395, 4.955, 18.438], [10.333, 3.551, 17.9], [4.287, 3.455, 19.368], [3.115, 6.83, 23.277], [5.781, 8.584, 22.176], [6.892, 8.656, 18.369], [4.918, 4.88, 17.706], [0.163, 4.917, 20.071], [4.126, 6.79, 19.614], [9.392, 2.92, 16.387], [6.702, 5.254, 18.294], [8.926, 6.952, 14.336], [4.643, 8.337, 15.623], [3.151, 1.456, 19.202], [6.39, 7.103, 14.574], [4.214, 9.899, 16.377], [8.057, 10.46, 17.78], [9.404, 7.146, 19.799], [3.155, 1.79, 17.363], [8.812, 9.496, 14.272], [7.616, 1.209, 12.445], [2.62, 6.665, 17.677], [7.839, 8.248, 16.546], [4.209, 6.557, 16.668], [7.237, 5.631, 16.394], [4.615, 5.724, 15.11], [5.633, 3.674, 15.576], [5.34, 7.308, 18.01], [9.657, 4.654, 15.593]]}, "structure_after_r2SCAN": {"cell_angstrom": [10.5, 10.5, 29.0], "elements": "O Si O O Si Si O O O O O Si O Si O Si O O Si O O O O Si Si O Si O Si O Si O O O Si Si O O Si O O O Si O Si O Si Si Si O O O Si Si O O O Si O O O O O O O Si O O O O O O O O O Hf Hf O O O O O O O O Hf O O O O O O O Hf O O O O O O Hf Hf O O O O Hf O Hf Hf O O O Hf Hf O O O O Hf O O O Hf O Hf O O O Hf Hf Hf O Hf O Hf O Hf Hf Hf Hf O O Hf Ga Ga O O O Nd Ga O Ga Ga O O O O Ga O O Nd O O", "tags": "10000011001001100010110110111100101010111001000100110000111000100000101021221112222212211222121221111221111112211112122111212222222222111122111111111111111111111111", "positions_angstrom": [[8.408, 9.374, 9.738], [5.124, 1.172, 6.321], [5.323, 3.706, 8.659], [8.865, 1.651, 6.024], [7.66, 2.62, 6.543], [10.136, 1.412, 6.994], [10.282, 0.557, 12.145], [3.578, 0.519, 10.501], [8.237, 4.099, 6.29], [4.528, 6.225, 8.665], [2.469, 3.618, 17.496], [8.641, 9.618, 8.151], [7.549, 8.554, 5.299], [3.365, 1.032, 12.036], [2.897, 2.597, 12.078], [0.167, 6.698, 8.685], [8.772, 8.165, 7.449], [3.753, 8.69, 9.126], [2.789, 9.972, 9.537], [9.89, 0.076, 7.872], [9.824, 4.374, 10.07], [4.894, 1.045, 12.645], [0.75, 8.021, 7.889], [9.134, 8.3, 13.22], [0.9, 9.905, 11.962], [2.434, 0.303, 8.185], [7.246, 8.731, 10.682], [7.952, 8.099, 12.022], [2.221, 3.58, 10.972], [3.31, 4.258, 10.017], [5.025, 7.752, 8.71], [9.002, 6.321, 5.48], [6.102, 1.864, 10.398], [10.246, 2.674, 8.023], [9.111, 1.664, 12.013], [6.013, 2.256, 8.856], [9.348, 2.998, 12.881], [3.163, 4.462, 7.262], [10.2, 2.873, 9.63], [3.571, 1.157, 15.581], [6.203, 9.839, 11.212], [3.552, 1.296, 5.941], [1.809, 5.321, 6.959], [2.267, 0.007, 12.698], [9.44, 5.14, 6.509], [1.423, 5.681, 8.512], [2.34, 0.419, 6.575], [10.491, 5.463, 11.063], [8.935, 7.883, 5.84], [7.305, 10.165, 7.426], [1.454, 9.577, 10.433], [9.535, 5.835, 12.247], [4.047, 4.688, 8.654], [1.264, 8.144, 6.34], [5.156, 1.198, 7.959], [0.493, 4.634, 6.239], [6.269, 7.777, 9.794], [6.205, 0.878, 11.674], [9.136, 1.934, 10.394], [9.471, 5.82, 7.986], [0.996, 1.225, 6.169], [10.416, 8.448, 5.436], [1.388, 4.826, 11.609], [2.024, 6.709, 6.093], [6.22, 2.295, 5.831], [6.49, 9.203, 6.378], [7.465, 2.416, 8.147], [5.609, 8.139, 7.234], [10.522, 6.889, 10.251], [2.268, 9.375, 6.052], [1.217, 2.604, 10.149], [5.518, 10.246, 5.644], [4.25, 5.202, 23.458], [4.915, 2.556, 17.43], [6.734, 10.451, 21.691], [8.209, 3.451, 23.078], [1.181, 8.57, 17.927], [-0.094, 6.691, 17.999], [7.897, 6.67, 18.458], [1.485, 3.448, 21.692], [4.252, 8.7, 23.455], [6.732, 3.452, 21.695], [9.457, 3.46, 21.49], [4.253, 1.701, 23.455], [2.78, 8.544, 19.546], [5.62, 5.202, 21.985], [4.21, 10.453, 21.498], [6.831, 4.888, 13.675], [7.426, 2.629, 16.314], [1.485, 6.948, 21.694], [1.81, 1.696, 23.505], [9.504, 1.703, 23.444], [9.827, 1.384, 15.627], [0.371, 5.198, 21.977], [0.152, 8.582, 12.611], [7.064, 8.702, 23.506], [1.809, 5.196, 23.507], [7.412, 3.795, 18.659], [5.425, 5.285, 19.866], [2.783, 5.169, 19.588], [8.742, 4.744, 13.632], [0.374, 8.697, 21.975], [4.206, 6.953, 21.5], [5.415, 1.812, 19.816], [0.162, 8.634, 19.783], [0.056, 1.72, 19.879], [6.677, 1.758, 18.084], [8.148, 8.882, 19.588], [9.237, 10.061, 16.037], [0.375, 1.697, 21.974], [7.065, 1.7, 23.505], [5.337, 10.348, 17.762], [5.386, 8.739, 19.875], [9.384, 10.559, 19.38], [3.909, 10.276, 19.355], [1.81, 8.699, 23.506], [0.02, 10.233, 17.757], [6.734, 6.951, 21.696], [1.487, 10.448, 21.689], [8.979, 6.705, 16.428], [8.086, 1.593, 19.553], [-0.107, 8.325, 16.149], [9.503, 5.203, 23.451], [9.256, 3.3, 19.484], [9.505, 8.7, 23.446], [8.21, 6.949, 23.079], [4.205, 3.456, 21.5], [9.457, 6.952, 21.49], [7.063, 5.201, 23.508], [2.955, 3.447, 23.084], [8.211, 10.449, 23.076], [5.622, 1.7, 21.984], [9.46, 10.452, 21.49], [2.957, 10.447, 23.081], [2.744, 9.798, 17.441], [1.26, 5.046, 18.245], [10.206, 3.623, 17.73], [4.134, 3.552, 19.154], [2.957, 6.947, 23.084], [5.623, 8.701, 21.983], [6.734, 8.769, 18.176], [4.77, 4.972, 17.538], [0.03, 5.003, 19.881], [3.962, 6.897, 19.431], [9.275, 2.989, 16.228], [6.533, 5.384, 18.169], [8.809, 7.0, 14.247], [4.533, 8.443, 15.433], [3.011, 1.563, 18.976], [6.313, 7.171, 14.486], [4.071, 10.006, 16.169], [7.904, 10.556, 17.591], [9.256, 7.278, 19.619], [3.017, 1.905, 17.132], [8.702, 9.552, 14.124], [7.606, 1.168, 12.41], [2.466, 6.767, 17.475], [7.674, 8.323, 16.358], [4.045, 6.733, 16.454], [7.064, 5.729, 16.245], [4.492, 5.853, 14.942], [5.548, 3.884, 15.502], [5.19, 7.405, 17.827], [9.515, 4.753, 15.495]]}, "notes_on_the_results": {"known_limit": "Where our DFT code holds a lanthanide's 4f shell in the core, it uses pslibrary's PAW files with an added f projector. That projector was set by agreement with VASP, so a repeat in VASP isn't wholly independent. "}, "run_times": ["melt and quench of 2 cells with the learned potential PET-MAD, 64 runs (164 atoms): 2,640 to 5,559 s each on 4 vCPUs (AMD EPYC, Intel Xeon).", "r²SCAN relaxation in our DFT code, 128 runs (164 atoms): 117 to 1,167 s each on 16 vCPUs (AMD EPYC, Intel Xeon).", "HSE06 single point in our DFT code, 4 runs (164 atoms): 481 to 775 s each on 16 vCPUs (AMD EPYC, Intel Xeon)."]}